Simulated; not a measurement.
{"formula": "U5Ge4", "space_group": "P6_3/mcm", "property": "magnetic ground state among collinear orders", "method": {"name": "r²SCAN", "program": "dft", "known_error": "On compounds of Ce, Yb and the actinides in our tests, it told rightly whether a magnet has a net moment or is an antiferromagnet in 29 of 41, and gave moments to 30 of 43 that have no magnetic order. Its competing phases and elements may have used any of our builds. Put on one zero, their energies agreed within 0.13 meV per atom in nine of ten, but about one magnetic run in fifty ended in another state."}, "notes": ["The moments are spins alone, and a site's is that within a sphere whose radius is about 0.4 of its atom's shortest bond.", "A label such as U1 counts that element's sites, in the structure's order.", "The values with spin–orbit coupling rest on a further run, with no atom moved and the spins started along c. All the others leave it out. A small change in an actinide's spin doesn't show that the coupling matters little.", "The polarisation is averaged over about 0.1 eV.", "A partly filled 5f shell has several states in r²SCAN, and a calculation can end in one that is up to 0.1 eV per atom above the lowest, with another gap and another ranking of the magnetic orders. In our tests, r²SCAN's volumes for metals with moments on uranium ran from 4% too small to 7% too large.", "The moments on uranium are the spins alone, without the orbital moment, which opposes the spin and is usually as large or larger. The real moments on uranium, and their order, may be quite different, and in many such metals they vanish.", "DFT can miss strong correlation in the 5f bands of uranium, so the real states at the Fermi level may be quite different.", "r²SCAN can give a metal moments that are too large, or that the real one lacks, and can choose the wrong order."], "caution": "Some of these results are doubtful; see the notes after them.", "structure": {"cell": {"a": 8.955, "c": 5.995}, "sites": [["U", "4d", "1/3", "2/3", 0], ["U", "6g", 0.2781, 0, 0.25], ["Ge", "2b", 0, 0, 0], ["Ge", "6g", 0.6208, 0, 0.25]], "relaxed_in": "r²SCAN", "starting_structure": "a calculated one from the Materials Project"}, "values": {"magnetic_order": "ferromagnetic", "kind_of_order_is_decided_in_this_method": true, "net_moment_μB_per_formula_unit": 14.9, "magnetisation_T": 0.83, "site_moments_μB": {"U1": 2.69, "U2": 2.27, "Ge1": -0.09, "Ge2": -0.16}, "spin_polarisation_at_fermi_level_percent": 76, "with_spin_orbit": {"sizes_of_spin_moments_μB": {"U": {"from": 2.12, "to": 2.59}, "Ge": 0.12}, "net_spin_moment_μB_per_formula_unit": 14.38}, "without_it_on_the_same_k_points": {"sizes_of_spin_moments_μB": {"U": {"from": 2.29, "to": 2.7}, "Ge": 0.13}, "net_spin_moment_μB_per_formula_unit": 15.02}, "list_of_orders": [{"order": "parallel spins", "energy_meV_per_magnetic_atom": 0}, {"order": "spins opposed in none of the U1–U1 pairs at 3.00 Å, half of the U1–U2 pairs at 3.59 Å and 1/3 of the U2–U2 pairs at 3.90 Å", "energy_meV_per_magnetic_atom": 38}, {"order": "spins opposed in none of the U1–U1 pairs at 3.00 Å, half of the U1–U2 pairs at 3.59 Å and all of the U2–U2 pairs at 3.90 Å", "energy_meV_per_magnetic_atom": 43}, {"order": "spins opposed in all of the U1–U1 pairs at 3.00 Å, half of the U1–U2 pairs at 3.59 Å and 2/3 of the U2–U2 pairs at 3.90 Å", "energy_meV_per_magnetic_atom": 85}]}, "measured": ["Measurements find no magnetic order (quoted by Alex et al., arXiv:2601.03902, 2026)."], "ground_state": {"method": "r²SCAN", "program": "dft", "energy_above_hull_meV_per_atom": 0}, "notes_on_the_results": {"notes": ["By their coarse meshes of k-points, the list's energies can be several meV off.", "This is the lowest state found from 11 collinear starts. The list's distances and energies, per U, are from rougher runs with fewer k-points, on the structure relaxed from parallel spins. With the two compared states relaxed and with the full k-points, the best other state lies 18.9 meV per U higher. The list leaves out further states, from +47 up.", "The best other state, which lay at +38 meV per U in the rougher runs, has relaxed into a structure that differs from the ground state's by a strain of up to 1.0% and shifts of up to 0.13 Å. A start with parallel spins that is relaxed from there reaches no clearly lower form.", "Spin–orbit coupling takes the ground state's density of states at the Fermi level from 0.85 to 1.14 per eV per atom. So large a change may come from a sharp peak, and is then unreliable."]}}